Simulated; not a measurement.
{"formula": "MgN2Cl2", "space_group": "C2/m", "property": "spin–orbit splittings at the band edges", "method": {"name": "r²SCAN with spin–orbit coupling", "program": "dft", "known_error": "In our tests on 11 semiconductors with no atom heavier than tellurium, r²SCAN's split-off energies were typically 5% under the measured ones (in Carrier and Wei, arXiv:cond-mat/0403409), while its gaps are usually too narrow, and its spin splittings have had only one test against measurement (Sakano et al., arXiv:1205.3005)."}, "notes": ["The bands, and so the gap, were made self-consistent with spin–orbit coupling, with no atom moved.", "The crystal has an inversion, which with time reversal keeps every level twofold, so no band's spins are split.", "Coordinates of k are in the reciprocal axes of the conventional cell.", "The remaining notes are on the crystal's structure and ground state.", "The gap in r²SCAN+rVV10 is typically 20 to 30% too narrow, by our tests."], "caution": "Some of these results are doubtful; see the notes after them.", "values": {"r²SCAN_gap_without_the_coupling_eV": 6.08, "r²SCAN_gap_with_the_coupling_eV": 6.04, "valence_top_at": "Γ", "conduction_bottom_at": "zone-boundary point k = (0.5, 0.5, −0.5)", "valence_spin_splitting_meV": 0, "valence_spin_splitting_coefficient_α_eV_Å": 0, "conduction_spin_splitting_meV": 0, "conduction_spin_splitting_coefficient_α_eV_Å": 0}, "structure": {"cell": {"a": 6.3, "b": 3.621, "c": 9.32, "beta": 96.66}, "sites": [["Mg", "2a", 0, 0, 0], ["N", "4i", 0.0486, 0, 0.4551], ["Cl", "4i", 0.3584, 0, 0.1475]], "relaxed_in": "r²SCAN+rVV10", "starting_structure": "a calculated one from the Alexandria database"}, "ground_state": {"method": "r²SCAN+rVV10", "program": "dft", "energy_above_hull_meV_per_atom": 4, "magnetic_order": "none"}, "notes_on_the_results": {"notes": ["Without the coupling, the valence edge at Γ has three levels within 187 meV. With it, the second pair of levels there lies 67 meV lower than the first, and the third 246 meV lower. The closest fit to one threefold level has a split-off energy of 128 meV. That doesn't count as a value, since without the coupling another level lies only 217 meV beyond them, and may be among those pairs.", "Without the coupling, the conduction edge isn't a threefold level that lies clear of the other bands, so it gets no split-off energy."]}, "run_times": {"this_property": ["r²SCAN single point, 2 runs (5 atoms): 7 s (98 k-points) and 11 s (360 k-points) on 4 vCPUs (Intel Xeon).", "r²SCAN single point with band energies, 2 runs (5 atoms, 98 k-points): 6 s (bands at 12 k-points) and 9 s (bands at 165 k-points) on 4 vCPUs (Intel Xeon).", "r²SCAN+SOC single point with band energies (5 atoms, 98 k-points, with a search for the band edges over many further k-points): 8 s on 16 vCPUs (Intel Xeon).", "Together these used 4.3 vCPU-minutes."]}}